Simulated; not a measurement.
{"formula": "Co2Rh9Ir", "space_group": "P4/mmm", "property": "plasma frequency and Fermi velocity", "method": {"name": "r²SCAN", "program": "The DFT code and BoltzTraP2 26.3.1", "known_error": "In our tests on 28 metals, its plasma frequencies missed the measured ones by 13% in the median and were mostly too high, most of all in the magnets Fe and FeSn, at 1.7 and 2.6 times the measured."}, "notes": ["BoltzTraP2 interpolated the bands from 8190 irreducible k-points. The sums over the Fermi surface are at 300 K, without spin–orbit coupling. The plasma frequency is Drude's, unscreened. All electrons are taken to have one mean free path λ, which isn't calculated. Correlations that make electrons heavier are left out.", "These are the figures of the magnetic order that is given, and can change much with that order.", "The remaining notes are on the crystal's structure and ground state.", "r²SCAN puts the magnetic metals Cr, Fe and Co too low in energy beside many of their compounds, so one that has been made can seem unstable, most of all where that element is among its competing phases.", "r²SCAN can give a metal moments that are too large, or that the real one lacks, and can choose the wrong order."], "structure": {"cell": {"a": 3.79, "c": 11.238}, "sites": [["Co", "2g", 0, 0, 0.3379], ["Rh", "1c", 0.5, 0.5, 0], ["Rh", "2e", 0, 0.5, 0.5], ["Rh", "2h", 0.5, 0.5, 0.3339], ["Rh", "4i", 0, 0.5, 0.1697], ["Ir", "1a", 0, 0, 0]], "relaxed_in": "r²SCAN", "starting_structure": "a calculated one from the Alexandria database"}, "values": {"plasma_frequency_eV": 4.58, "rms_fermi_velocity_1e5_m_per_s": 3.43, "resistivity_times_mean_free_path_1e-16_ohm_m2": 8.84, "lowest_plasma_frequency_eV": 3.18, "highest_plasma_frequency_eV": 5.15, "resistivity_times_mean_free_path_along_best_axis_1e-16_ohm_m2": 7.21, "resistivity_times_mean_free_path_along_worst_axis_1e-16_ohm_m2": 16.1}, "ground_state": {"method": "r²SCAN", "program": "dft", "energy_above_hull_meV_per_atom": 32, "magnetic_order": "antiferromagnetic"}, "notes_on_the_results": {"notes": ["The plasma frequency is 5.15 eV in the ab plane and 3.18 along c, with a root mean square of 4.58. On their own k-mesh, these sums have 0.92 states per eV and atom at the Fermi level.", "The resistivity times λ is 7.21 × 10⁻¹⁶ Ω m² in the ab plane and 16.1 along c, with a harmonic mean of 8.84."]}, "run_times": {"this_property": ["r²SCAN single point with band energies, 79 runs (24 atoms, 324 k-points, spin-polarised): from 80 s to 6.0 min (both of those: bands at 205 k-points) on 16 vCPUs, summing to 3.9 h.", "BoltzTraP2, band interpolation and Boltzmann transport, 6 runs (24 atoms, 62 bands): from 8 s (180 irreducible k-points) to 1.9 min (2,925 irreducible k-points) on 4 vCPUs (AMD EPYC), summing to 3.1 min.", "BoltzTraP2, band interpolation and Boltzmann transport (24 atoms, 62 bands, 8,190 irreducible k-points): 8.6 min on 32 vCPUs (AMD EPYC).", "Together these used 67 vCPU-hours."]}}